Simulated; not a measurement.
{"material": "amorphous Al₂Ti₂O₇ on 4H-SiC", "family": "amorphous insulators on GaN and silicon carbide", "design": {"channel": "4H-SiC", "host": "Ti", "guest": "Al", "share": 0.5, "nitrogen": 0}, "what": "one cell of amorphous Al₂Ti₂O₇", "formula": "Al20Ti20O70", "method": "Quenched from the melt with the learned potential PET-MAD, which also gave the vibrations, and relaxed with its cell in r²SCAN (our DFT code). The gap with vibrations is from one snapshot, so its difference from the gap at rest is noisy. A gap is at Γ. It passes over one filled level for every 20 anions, and up to as many empty ones that are spread over fewer than ten atoms. The optical permittivity is from r²SCAN in VASP.", "check_against_measurements": {"summary": "Barriers for holes were compared with 18 photoemission values from three groups, mostly of simple oxides on GaN. A change of insulator within one group's values was 0.63 eV off, against 1.03 eV for predicting no change, but among the metal oxides alone it was hardly better than predicting no change. Barriers for electrons failed the same check (1.6 eV off, no better than no change), and oxynitrides, the interface's own dipole and the other properties are unchecked.", "properties": {"barrier for holes": {"bar": "missed, with an error in a change of 0.63 eV, where 0.5 was allowed and predicting no change gives 1.03", "least_change_taken_as_resolved": "0.65 eV"}}, "failed": {"barrier for electrons": "an error in a change of 1.63 eV, against a bar of 0.50 and 1.60 for predicting no change"}}, "known_limit": "Against 12 measured cases on GaN and SiC, ten of this method's conduction edges were within about 0.8 eV, as often high as low. MgO's was about 3 eV too low, and that of an oxide of Al and Ti 1.5 eV too high. So a change in the barrier for electrons between insulators was no better than predicting none.", "caveats": ["By our own rule, a cell is partly crystallised if its cations' strongest Bragg peak is over half a perfect crystal's. Glassy ones have 0.15 to 0.4 of it, and some lie between.", "The hybrid's gaps of these glasses can miss those of real films by about 2 eV either way. Silica's is 9.9 eV against a measured 8.9 (Afanas'ev and Stesmans, 2000), and MgO's barriers on GaN are 2.3 eV for holes and 0.1 for electrons, against a measured 1.2 and 2.8 (Supardan and colleagues, 2019)."], "quench_ps": 13.8, "partly_crystallised": false, "density_g_cm3": 3.273, "optical_permittivity_zz": 3.772, "gap_ev": {"r2scan": 3.298, "hse06": 4.547, "dielectric_dependent_pbe0": 5.469, "dielectric_dependent_pbe0_with_vibrations": 5.379}, "cations": {"Al": {"anions_around": 4.6, "median_bond_angstrom": 1.811}, "Ti": {"anions_around": 5.45, "median_bond_angstrom": 1.952}}, "largest_force_left_ev_angstrom": 0.03, "structure_from_learned_potential": {"lattice_angstrom": [[11.04, 0.0, 0.0], [0.0, 11.04, 0.0], [0.0, 0.0, 11.04]], "sites_fractional": [["Al", 0.8919, 0.4502, 0.7667], ["O", 0.6565, 0.6707, 0.7945], ["O", 0.4826, 0.9947, 0.0103], ["Al", 0.4694, 0.3973, 0.1152], ["O", 0.5487, 0.2087, 0.143], ["O", 0.3114, 0.1913, 0.4124], ["O", 0.4389, 0.7282, 0.9109], ["Ti", 0.1983, 0.8097, 0.4109], ["O", 0.8487, 0.9902, 0.4108], ["O", 0.2486, 0.5954, 0.2345], ["O", 0.7533, 0.0633, 0.7526], ["O", 0.7305, 0.8901, 0.1906], ["O", 0.1327, 0.8684, 0.8134], ["O", 0.9109, 0.0591, 0.1734], ["Ti", 0.9492, 0.2317, 0.6345], ["Al", 0.5763, 0.5021, 0.384], ["Ti", 0.585, 0.0722, 0.7009], ["O", 0.8493, 0.2884, 0.7619], ["Al", 0.9076, 0.5394, 0.2689], ["Ti", 0.0308, 0.729, 0.7809], ["O", 0.9362, 0.0236, 0.9098], ["Al", 0.1736, 0.4895, 0.8855], ["Al", 0.8339, 0.4288, 0.5194], ["O", 0.6128, 0.8921, 0.7251], ["Ti", 0.3935, 0.6652, 0.2766], ["O", 0.5614, 0.4057, 0.2569], ["O", 0.6094, 0.1927, 0.5933], ["O", 0.3427, 0.3309, 0.2027], ["O", 0.5883, 0.6519, 0.3152], ["Ti", 0.7613, 0.6644, 0.9203], ["Ti", 0.5717, 0.1337, 0.9982], ["O", 0.205, 0.9113, 0.5381], ["O", 0.2699, 0.8254, 0.2533], ["O", 0.7337, 0.189, 0.2994], ["Al", 0.7702, 0.9058, 0.7722], ["Al", 0.2778, 0.7871, 0.8797], ["O", 0.2218, 0.0641, 0.7279], ["Ti", 0.2018, 0.4432, 0.2115], ["O", 0.2546, 0.8555, 0.0286], ["O", 0.5415, 0.4921, 0.5433], ["O", 0.4353, 0.5557, 0.1117], ["Ti", 0.0429, 0.003, 0.7615], ["Al", 0.3121, 0.9574, 0.6467], ["O", 0.3609, 0.8508, 0.751], ["O", 0.935, 0.5067, 0.4234], ["Al", 0.0056, 0.0097, 0.4408], ["Al", 0.6795, 0.2435, 0.4494], ["Ti", 0.7833, 0.0284, 0.273], ["Ti", 0.4317, 0.3157, 0.81], ["O", 0.6643, 0.6735, 0.0589], ["Al", 0.1677, 0.2524, 0.4204], ["O", 0.4931, 0.1447, 0.8193], ["O", 0.0707, 0.9005, 0.3356], ["Ti", 0.0844, 0.5387, 0.5208], ["Ti", 0.8317, 0.1733, 0.8941], ["Al", 0.0476, 0.1392, 0.2022], ["O", 0.4784, 0.7849, 0.1629], ["Ti", 0.8553, 0.9375, 0.0372], ["O", 0.8326, 0.6703, 0.2509], ["O", 0.0251, 0.6285, 0.6559], ["O", 0.1511, 0.0375, 0.1391], ["O", 0.9836, 0.8448, 0.0814], ["O", 0.1809, 0.4396, 0.0349], ["O", 0.5266, 0.2138, 0.3958], ["O", 0.4104, 0.5255, 0.3761], ["O", 0.3965, 0.0454, 0.2324], ["O", 0.0185, 0.4466, 0.8752], ["O", 0.5543, 0.4339, 0.7909], ["O", 0.7688, 0.8454, 0.923], ["O", 0.7672, 0.4999, 0.6507], ["O", 0.4791, 0.6545, 0.6647], ["O", 0.0611, 0.1439, 0.3637], ["Ti", 0.3874, 0.5866, 0.5343], ["O", 0.4356, 0.3176, 0.9683], ["O", 0.8968, 0.2698, 0.0022], ["Ti", 0.1287, 0.8823, 0.1562], ["Ti", 0.0029, 0.3963, 0.0573], ["O", 0.974, 0.4096, 0.6242], ["O", 0.7104, 0.4055, 0.4125], ["O", 0.7297, 0.0707, 0.0161], ["O", 0.1236, 0.2549, 0.5749], ["O", 0.925, 0.675, 0.8883], ["O", 0.0466, 0.1809, 0.7837], ["O", 0.7863, 0.494, 0.8891], ["O", 0.8393, 0.4137, 0.1864], ["O", 0.6737, 0.243, 0.8988], ["O", 0.2441, 0.5224, 0.5802], ["O", 0.3637, 0.2541, 0.6511], ["Al", 0.6631, 0.3982, 0.9077], ["Al", 0.6948, 0.7279, 0.2174], ["O", 0.0762, 0.2853, 0.1573], ["O", 0.8336, 0.2553, 0.518], ["O", 0.3567, 0.7298, 0.4424], ["O", 0.0341, 0.5177, 0.175], ["Al", 0.5031, 0.6774, 0.0436], ["O", 0.6284, 0.4132, 0.0576], ["Al", 0.4168, 0.2, 0.2755], ["Al", 0.4337, 0.1793, 0.5227], ["Ti", 0.6966, 0.3346, 0.1997], ["Al", 0.6108, 0.5469, 0.6799], ["O", 0.1886, 0.6486, 0.8542], ["O", 0.1526, 0.4024, 0.3719], ["O", 0.4432, 0.031, 0.5917], ["O", 0.1093, 0.674, 0.4371], ["Al", 0.507, 0.7732, 0.7679], ["O", 0.9224, 0.8659, 0.7273], ["O", 0.2589, 0.368, 0.8111], ["Ti", 0.203, 0.2308, 0.7148], ["Ti", 0.3884, 0.9265, 0.1282], ["O", 0.9937, 0.0566, 0.5984]]}, "structure_after_r2scan": {"lattice_angstrom": [[10.852, -0.17, 0.122], [-0.17, 10.992, 0.103], [0.122, 0.103, 11.136]], "sites_fractional": [["Al", 0.907, 0.4746, 0.7528], ["O", 0.6573, 0.6731, 0.7964], ["O", 0.4837, 0.9968, 0.0119], ["Al", 0.4729, 0.3787, 0.0985], ["O", 0.5478, 0.211, 0.149], ["O", 0.3089, 0.18, 0.4119], ["O", 0.4388, 0.7438, 0.9204], ["Ti", 0.1855, 0.8099, 0.4274], ["O", 0.8308, 0.9945, 0.4101], ["O", 0.282, 0.5926, 0.2157], ["O", 0.7627, 0.064, 0.7469], ["O", 0.7218, 0.8906, 0.1892], ["O", 0.1343, 0.8746, 0.8267], ["O", 0.9047, 0.066, 0.1742], ["Ti", 0.946, 0.236, 0.631], ["Al", 0.5677, 0.5022, 0.3836], ["Ti", 0.5906, 0.0676, 0.6928], ["O", 0.8558, 0.3036, 0.7566], ["Al", 0.9126, 0.5425, 0.2578], ["Ti", 0.0281, 0.7254, 0.8108], ["O", 0.9389, 0.0236, 0.9109], ["Al", 0.1868, 0.4912, 0.8799], ["Al", 0.8298, 0.4349, 0.5121], ["O", 0.6158, 0.8908, 0.7192], ["Ti", 0.3932, 0.6806, 0.3033], ["O", 0.5607, 0.4285, 0.24], ["O", 0.6116, 0.1916, 0.5847], ["O", 0.3427, 0.3217, 0.1995], ["O", 0.5799, 0.6596, 0.3217], ["Ti", 0.7592, 0.6659, 0.928], ["Ti", 0.57, 0.1402, 0.9975], ["O", 0.1962, 0.9013, 0.5584], ["O", 0.2639, 0.8216, 0.2717], ["O", 0.7345, 0.1963, 0.2954], ["Al", 0.7703, 0.9049, 0.7731], ["Al", 0.2787, 0.7967, 0.8887], ["O", 0.2214, 0.0694, 0.7261], ["Ti", 0.2136, 0.4456, 0.1923], ["O", 0.2513, 0.8573, 0.0412], ["O", 0.5418, 0.5018, 0.545], ["O", 0.4307, 0.5175, 0.0397], ["Ti", 0.0413, 0.9987, 0.7616], ["Al", 0.3109, 0.9572, 0.6521], ["O", 0.3637, 0.8551, 0.7561], ["O", 0.9365, 0.5007, 0.4081], ["Al", 0.9891, 0.0146, 0.4433], ["Al", 0.6809, 0.2469, 0.4427], ["Ti", 0.7721, 0.0326, 0.2704], ["Ti", 0.4395, 0.3033, 0.8045], ["O", 0.6561, 0.6656, 0.0638], ["Al", 0.169, 0.2479, 0.4187], ["O", 0.4947, 0.1331, 0.8067], ["O", 0.0613, 0.9013, 0.353], ["Ti", 0.0966, 0.5044, 0.4935], ["Ti", 0.8417, 0.1756, 0.8851], ["Al", 0.0446, 0.1442, 0.2036], ["O", 0.4682, 0.7691, 0.1614], ["Ti", 0.8481, 0.9424, 0.0376], ["O", 0.8288, 0.6679, 0.2468], ["O", 0.9839, 0.6203, 0.7048], ["O", 0.1536, 0.0421, 0.1547], ["O", 0.9788, 0.8579, 0.0985], ["O", 0.188, 0.4376, 0.0282], ["O", 0.5243, 0.2259, 0.392], ["O", 0.4009, 0.5285, 0.39], ["O", 0.4053, 0.0333, 0.2393], ["O", 0.0282, 0.449, 0.8733], ["O", 0.5609, 0.4268, 0.789], ["O", 0.7597, 0.8491, 0.9252], ["O", 0.767, 0.5044, 0.6414], ["O", 0.4718, 0.6485, 0.6803], ["O", 0.0525, 0.1486, 0.3636], ["Ti", 0.3834, 0.5865, 0.5492], ["O", 0.4438, 0.2781, 0.9644], ["O", 0.9008, 0.2726, 0.9956], ["Ti", 0.1248, 0.8856, 0.1696], ["Ti", 0.0037, 0.4002, 0.0522], ["O", 0.9804, 0.4167, 0.6084], ["O", 0.7044, 0.4101, 0.4056], ["O", 0.7315, 0.0749, 0.0169], ["O", 0.1262, 0.2585, 0.5723], ["O", 0.9272, 0.6891, 0.9357], ["O", 0.0384, 0.1816, 0.7797], ["O", 0.7952, 0.5038, 0.8784], ["O", 0.8459, 0.4196, 0.1715], ["O", 0.6789, 0.2361, 0.8835], ["O", 0.2366, 0.5135, 0.5923], ["O", 0.3679, 0.2565, 0.6467], ["Al", 0.6798, 0.3925, 0.8943], ["Al", 0.6912, 0.7271, 0.2154], ["O", 0.0755, 0.2913, 0.1573], ["O", 0.8334, 0.2627, 0.5129], ["O", 0.354, 0.7339, 0.4618], ["O", 0.0482, 0.5248, 0.1715], ["Al", 0.4906, 0.661, 0.0412], ["O", 0.6415, 0.3938, 0.045], ["Al", 0.4172, 0.192, 0.2743], ["Al", 0.4344, 0.1782, 0.5205], ["Ti", 0.6948, 0.3431, 0.196], ["Al", 0.6132, 0.5508, 0.6816], ["O", 0.1931, 0.6536, 0.8605], ["O", 0.1606, 0.4023, 0.3714], ["O", 0.4429, 0.0285, 0.5853], ["O", 0.1093, 0.6623, 0.4471], ["Al", 0.5074, 0.7727, 0.7739], ["O", 0.9245, 0.8635, 0.7363], ["O", 0.2703, 0.3643, 0.8129], ["Ti", 0.2017, 0.2342, 0.7144], ["Ti", 0.3922, 0.9199, 0.1306], ["O", 0.987, 0.0595, 0.5968]]}, "run_times": ["r²SCAN and HSE06 on the channel's crystal in our DFT code (8 atoms): 8 s on 16 vCPUs (Intel Xeon).", "melt, quench and vibrations of the glass with PET-MAD, 6 runs (110 atoms): 818 to 1,363 s each on 4 vCPUs (Intel Xeon).", "r²SCAN relaxation of the glass in our DFT code, 6 runs (110 atoms): 114 to 442 s each on 16 vCPUs (AMD EPYC, Intel Xeon).", "levels of the glass in our DFT code, once with HSE06 and twice with dielectric-dependent PBE0, 6 runs (110 atoms): 258 to 387 s each on 16 vCPUs (AMD EPYC, Intel Xeon).", "melt and quench of the insulator on the channel with PET-MAD, 10 runs (290 atoms): 735 to 1,549 s each on 16 vCPUs (AMD EPYC, Intel Xeon).", "r²SCAN relaxation of the stack in our DFT code, 10 runs (386 atoms): 196 to 386 s each on 16 vCPUs (AMD EPYC)."]}